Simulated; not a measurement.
{"formula": "YNiAl4Ge2", "space_group": "R-3m", "property": "surface energy and work function", "of": {"face": "(1 0 -1 1)", "termination": "half a plane of Y, with Al at 0.66 Å beneath it as cut"}, "method": {"name": "r²SCAN on a slab", "program": "dft", "known_error": "In our r²SCAN tests, work functions were 0.2 eV too low on average and up to 0.7 (37 faces of 16 crystals), and five elements' mean surface energies within 21% of measurement; compounds' are untested."}, "notes": ["The slab has no spin, so any moment that Ni would take up at the face is left out.", "The surface stress is rough: in our test on one face of a metal, it went from 0.8 to 1.9 N/m with the mesh and the thickness.", "The cut leaves half of one plane on each side, and a face that ends in a whole plane can have very different values.", "The cut breaks 9.5 Al–Al (2.72 to 2.89 Å), 7.1 Y–Ge (2.93 Å), 4.7 Al–Ge (2.56 Å) and 4.7 Ni–Al (2.45 Å) bonds per nm², for the two new faces together.", "The slab is bare and stoichiometric. A learned potential (PET-OMat) chose its cut and starting positions, from which r²SCAN relaxed it. A reconstruction may have been missed, and no other thickness was tried."], "structure": {"cell": {"a": 4.07, "c": 30.852}, "sites": [["Y", "3a", 0, 0, 0], ["Ni", "3b", 0, 0, 0.5], ["Al", "6c", 0, 0, 0.189], ["Al", "6c", 0, 0, 0.423], ["Ge", "6c", 0, 0, 0.2764]], "relaxed_in": "r²SCAN", "starting_structure": "a calculated one from the Open Quantum Materials Database", "slab": {"atoms": 48, "thickness_A": 10.5, "surface_cell": {"a": 8.14, "b": 10.55, "gamma": 101.1}}}, "values": {"surface_energy_J_per_m2": 1.42, "work_function_eV": 3.59, "tensile_surface_stress_averaged_over_directions_N_per_m": 0.6, "outer_atoms_move_out_from_slab_middle_A": {"Y": -0.2}}, "ground_state": {"method": "r²SCAN", "program": "dft", "energy_above_hull_meV_per_atom": 0, "magnetic_order": "none"}, "notes_on_the_results": {"notes": ["Another cut of this face gives 1.45 J/m², as the mean of its two sides."]}, "run_times": {"this_property": ["The learned potential PET-OMat, first guess at the structure, which DFT may not use (8 atoms): 10 s on 4 vCPUs (AMD EPYC).", "The learned potential PET-OMat, screening and relaxations of candidate slabs, 3 runs (at most 112 atoms): from 18 s (1 face) to 3.7 min (13 faces) on 16 vCPUs, summing to 5.3 min.", "r²SCAN relaxation in a fixed cell, 5 runs (cell with vacuum): from 16 s (16 atoms, 81 k-points, 5 steps) to 66 s (24 atoms, 36 k-points, 6 steps) on 16 vCPUs (AMD EPYC), summing to 3.8 min.", "r²SCAN single point, 10 runs: from 12 s (16 atoms, 196 k-points, cell with vacuum) to 65 s (32 atoms, 112 k-points, cell with vacuum) on 16 vCPUs (AMD EPYC), summing to 6.7 min.", "Together these used 4.2 vCPU-hours.", "These runs were for 5 cuts of its faces together."]}}